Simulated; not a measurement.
{"formula": "C12H10Br2N2Zn", "space_group": "P-1", "property": "effective masses", "method": {"name": "r²SCAN+rVV10 without spin–orbit coupling or phonons, as the bare bands' conductivity masses, averaged over each edge's carriers at 300 K", "program": "The DFT code and BoltzTraP2 26.3.1"}, "notes": ["A carrier's mass is the harmonic mean over directions.", "The distance to the next band is the least at one k-point, among the states within 0.1 eV of the edge.", "A density-of-states mass gives the effective density of states at 300 K, and can lie under the conductivity mass where a band isn't parabolic.", "Coordinates of k are in the reciprocal axes of the conventional cell.", "The remaining notes are on the crystal's structure and ground state.", "In a crystal of molecules, the gap in r²SCAN+rVV10 was typically 35 to 45% narrower than by G₀W₀ in our tests."], "values": {"electron_mass_mₑ": 4.0, "electron_masses_by_direction_mₑ": {"at 9° from b": 2.3, "at 15° from the normal to the bc plane": 5.2, "at 23° from [10−1]": 8.6}, "electron_density_of_states_mass_mₑ": 3.3, "effective_density_of_conduction_states_at_300_K_per_cm3": 1.5e+20, "conduction_bottom_at": "Γ", "distance_to_the_next_conduction_band_eV": 0.1, "hole_mass_mₑ": 3.1, "hole_masses_by_direction_mₑ": {"along [1−1−1]": 1.6, "at 25° from [111]": 3.1, "at 10° from [01−1]": 40}, "hole_density_of_states_mass_mₑ": 4.3, "effective_density_of_valence_states_at_300_K_per_cm3": 2.2e+20, "valence_top_at": "zone-boundary point k = (0.5, 0.5, −0.5)", "distance_to_the_next_valence_band_eV": 0.17}, "structure": {"cell": {"a": 7.673, "b": 8.737, "c": 10.043, "alpha": 103.2, "beta": 100.6, "gamma": 98.32}, "sites": [["N", "2i", 0.1803, 0.0805, 0.2991], ["N", "2i", 0.251, 0.9469, 0.051], ["H", "2i", 0.1121, 0.5177, 0.39], ["H", "2i", 0.1194, 0.3553, 0.5693], ["H", "2i", 0.1588, 0.0747, 0.4993], ["H", "2i", 0.1506, 0.3894, 0.1524], ["H", "2i", 0.2275, 0.1613, -0.0044], ["H", "2i", 0.2608, 0.0446, 0.8093], ["H", "2i", 0.3434, 0.6707, 1.0158], ["H", "2i", 0.3444, 0.8892, 0.603], ["H", "2i", 0.428, 0.5162, 0.8061], ["H", "2i", 0.4267, 0.6261, 0.5987], ["Zn", "2i", 0.215, 0.8531, 0.2172], ["C", "2i", 0.129, 0.3942, 0.3648], ["C", "2i", 0.1322, 0.3055, 0.4632], ["C", "2i", 0.1559, 0.1478, 0.4253], ["C", "2i", 0.152, 0.3239, 0.2321], ["C", "2i", 0.1808, 0.1675, 0.2037], ["C", "2i", 0.2215, 0.0911, 0.0718], ["C", "2i", 0.2959, 0.8668, 0.9273], ["C", "2i", 0.2958, 0.9289, 0.8103], ["C", "2i", 0.3433, 0.7179, 0.9248], ["C", "2i", 0.3417, 0.8409, 0.693], ["C", "2i", 0.3905, 0.6314, 0.8072], ["C", "2i", 0.3889, 0.6924, 0.6908], ["Br", "2i", 0.0671, 0.3222, 0.8324], ["Br", "2i", 0.4502, 0.7574, 0.3342]], "relaxed_in": "r²SCAN+rVV10", "starting_structure": "a measured one from the Crystallography Open Database"}, "ground_state": {"method": "r²SCAN+rVV10", "program": "dft", "energy_above_hull_meV_per_atom": 202, "magnetic_order": "none"}, "notes_on_the_results": {"on_the_method": {"known_error": "We have no test on crystals of molecules or on bands as narrow as its electrons' and holes', whose masses depend strongly on the functional, and whose real carriers often hop as small polarons."}}, "run_times": {"this_property": ["r²SCAN+rVV10 single point with band energies, 6 runs (54 atoms, 18 k-points): from 6 s (bands at 1 k-point) to 94 s (bands at 291 k-points) on 16 vCPUs, summing to 5.3 min.", "BoltzTraP2, band interpolation and Boltzmann transport (54 atoms, 9 bands, 462 irreducible k-points): 7 s on 4 vCPUs (AMD EPYC).", "Together these used 86 vCPU-minutes."]}}